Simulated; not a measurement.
{"material": "amorphous Hf₀.₆B₀.₄O₁.₈ on 4H-SiC", "family": "amorphous insulators on GaN and silicon carbide", "design": {"channel": "4H-SiC", "host": "Hf", "guest": "B", "share": 0.4, "nitrogen": 0}, "what": "one periodic stack of amorphous Hf₀.₆B₀.₄O₁.₈ and 4H-SiC(0001), with two interfaces", "formula": "Hf21B14C120H24O75Si120", "method": "Quenched from the melt with the learned potential PET-MAD, and partly relaxed in r²SCAN with the channel's inner planes held. The barriers use this stack's line-up, HSE06 edges for the channel, and dielectric-dependent PBE0 edges for the vibrating glass. The channel is two mirrored halves, whose backs are capped with hydrogen and face each other across a gap.", "check_against_measurements": {"summary": "Barriers for holes were compared with 18 photoemission values from three groups, mostly of simple oxides on GaN. A change of insulator within one group's values was 0.63 eV off, against 1.03 eV for predicting no change, but among the metal oxides alone it was hardly better than predicting no change. Barriers for electrons failed the same check (1.6 eV off, no better than no change), and oxynitrides, the interface's own dipole and the other properties are unchecked.", "properties": {"barrier for holes": {"bar": "missed, with an error in a change of 0.63 eV, where 0.5 was allowed and predicting no change gives 1.03", "least_change_taken_as_resolved": "0.65 eV"}}, "failed": {"barrier for electrons": "an error in a change of 1.63 eV, against a bar of 0.50 and 1.60 for predicting no change"}}, "known_limit": "Against 12 measured cases on GaN and SiC, ten of this method's conduction edges were within about 0.8 eV, as often high as low. MgO's was about 3 eV too low, and that of an oxide of Al and Ti 1.5 eV too high. So a change in the barrier for electrons between insulators was no better than predicting none.", "caveats": ["By our own rule, a cell is partly crystallised if its cations' strongest Bragg peak is over half a perfect crystal's. Glassy ones have 0.15 to 0.4 of it, and some lie between.", "The hybrid's gaps of these glasses can miss those of real films by about 2 eV either way. Silica's is 9.9 eV against a measured 8.9 (Afanas'ev and Stesmans, 2000), and MgO's barriers on GaN are 2.3 eV for holes and 0.1 for electrons, against a measured 1.2 and 2.8 (Supardan and colleagues, 2019)."], "against_photoemission": "This very pair wasn't compared. In the check's HfO₂ on 4H-SiC, the insulator's conduction edge over the channel's valence edge is 0.23 eV above one group's measured value, and the barrier for holes is 0.57 eV above one group's measured value. This design may miss by another amount.", "quench_ps": 14.1, "partly_crystallised": false, "strongest_bragg_peak_of_the_cations": 0.225, "barriers_ev": {"electrons": 0.498, "holes": 3.376}, "r2scan_gap_at_one_k_point_ev": 2.075, "largest_force_left_ev_angstrom": 0.062, "structure_from_learned_potential": {"lattice_angstrom": [[9.228, 5.328, 0.0], [-9.228, 5.328, 0.0], [0.0, 0.0, 45.672]], "sites_fractional": [["Si", 0.9983, 0.5026, 0.5993], ["Si", 0.1675, 0.8358, 0.6002], ["Si", 0.0006, 0.0097, 0.5998], ["Si", 0.1691, 0.3428, 0.6004], ["Si", 0.3299, 0.6647, 0.5992], ["Si", 0.3308, 0.1665, 0.6004], ["Si", 0.502, 0.5052, 0.5995], ["Si", 0.6674, 0.8345, 0.599], ["Si", 0.5004, 0.0029, 0.6], ["Si", 0.669, 0.3379, 0.6008], ["Si", 0.8336, 0.6673, 0.602], ["Si", 0.8315, 0.1657, 0.6013], ["C", 0.1658, 0.6691, 0.586], ["C", 0.3333, 0.0021, 0.586], ["C", 0.1686, 0.1744, 0.5868], ["C", 0.3339, 0.502, 0.5855], ["C", 0.4981, 0.8336, 0.587], ["C", 0.4992, 0.3343, 0.5874], ["C", 0.6695, 0.669, 0.586], ["C", 0.8328, 0.0022, 0.5855], ["C", 0.6672, 0.1692, 0.587], ["C", 0.8333, 0.5032, 0.5857], ["C", 0.0004, 0.8384, 0.5881], ["C", 0.9995, 0.3344, 0.5871], ["Si", 0.1664, 0.6673, 0.5448], ["Si", 0.3334, 0.0004, 0.5449], ["Si", 0.1671, 0.1685, 0.5451], ["Si", 0.3331, 0.4999, 0.5446], ["Si", 0.4994, 0.8333, 0.5451], ["Si", 0.4999, 0.3332, 0.5455], ["Si", 0.6677, 0.667, 0.545], ["Si", 0.8333, 0.0004, 0.5448], ["Si", 0.667, 0.1673, 0.5454], ["Si", 0.8331, 0.5007, 0.545], ["Si", 0.9995, 0.8339, 0.5457], ["Si", 0.9997, 0.333, 0.5453], ["C", 0.1667, 0.5, 0.5312], ["C", 0.3333, 0.8333, 0.5312], ["C", 0.1667, 1.0, 0.5312], ["C", 0.3333, 0.3333, 0.5312], ["C", 0.5, 0.6667, 0.5312], ["C", 0.5, 0.1667, 0.5312], ["C", 0.6667, 0.5, 0.5312], ["C", 0.8333, 0.8333, 0.5312], ["C", 0.6667, 1.0, 0.5312], ["C", 0.8333, 0.3333, 0.5312], ["C", 0.0, 0.6667, 0.5312], ["C", 0.0, 0.1667, 0.5312], ["Si", 0.1667, 0.5, 0.4898], ["Si", 0.3333, 0.8333, 0.4898], ["Si", 0.1667, 1.0, 0.4898], ["Si", 0.3333, 0.3333, 0.4898], ["Si", 0.5, 0.6667, 0.4898], ["Si", 0.5, 0.1667, 0.4898], ["Si", 0.6667, 0.5, 0.4898], ["Si", 0.8333, 0.8333, 0.4898], ["Si", 0.6667, 1.0, 0.4898], ["Si", 0.8333, 0.3333, 0.4898], ["Si", 0.0, 0.6667, 0.4898], ["Si", 0.0, 0.1667, 0.4898], ["C", 0.1667, 0.6667, 0.476], ["C", 0.3333, 0.0, 0.476], ["C", 0.1667, 0.1667, 0.476], ["C", 0.3333, 0.5, 0.476], ["C", 0.5, 0.8333, 0.476], ["C", 0.5, 0.3333, 0.476], ["C", 0.6667, 0.6667, 0.476], ["C", 0.8333, 0.0, 0.476], ["C", 0.6667, 0.1667, 0.476], ["C", 0.8333, 0.5, 0.476], ["C", 0.0, 0.8333, 0.476], ["C", 0.0, 0.3333, 0.476], ["Si", 0.1667, 0.6667, 0.4346], ["Si", 0.3333, 0.0, 0.4346], ["Si", 0.1667, 0.1667, 0.4346], ["Si", 0.3333, 0.5, 0.4346], ["Si", 0.5, 0.8333, 0.4346], ["Si", 0.5, 0.3333, 0.4346], ["Si", 0.6667, 0.6667, 0.4346], ["Si", 0.8333, 0.0, 0.4346], ["Si", 0.6667, 0.1667, 0.4346], ["Si", 0.8333, 0.5, 0.4346], ["Si", 0.0, 0.8333, 0.4346], ["Si", 0.0, 0.3333, 0.4346], ["C", 1.0, 0.5, 0.421], ["C", 0.1667, 0.8333, 0.421], ["C", 0.0, 0.0, 0.421], ["C", 0.1667, 0.3333, 0.421], ["C", 0.3333, 0.6667, 0.421], ["C", 0.3333, 0.1667, 0.421], ["C", 0.5, 0.5, 0.421], ["C", 0.6667, 0.8333, 0.421], ["C", 0.5, 1.0, 0.421], ["C", 0.6667, 0.3333, 0.421], ["C", 0.8333, 0.6667, 0.421], ["C", 0.8333, 0.1667, 0.421], ["Si", 1.0, 0.5, 0.3795], ["Si", 0.1667, 0.8333, 0.3795], ["Si", 0.0, 0.0, 0.3795], ["Si", 0.1667, 0.3333, 0.3795], ["Si", 0.3333, 0.6667, 0.3795], ["Si", 0.3333, 0.1667, 0.3795], ["Si", 0.5, 0.5, 0.3795], ["Si", 0.6667, 0.8333, 0.3795], ["Si", 0.5, 1.0, 0.3795], ["Si", 0.6667, 0.3333, 0.3795], ["Si", 0.8333, 0.6667, 0.3795], ["Si", 0.8333, 0.1667, 0.3795], ["C", 0.1667, 0.6667, 0.3657], ["C", 0.3333, 0.0, 0.3657], ["C", 0.1667, 0.1667, 0.3657], ["C", 0.3333, 0.5, 0.3657], ["C", 0.5, 0.8333, 0.3657], ["C", 0.5, 0.3333, 0.3657], ["C", 0.6667, 0.6667, 0.3657], ["C", 0.8333, 0.0, 0.3657], ["C", 0.6667, 0.1667, 0.3657], ["C", 0.8333, 0.5, 0.3657], ["C", 0.0, 0.8333, 0.3657], ["C", 0.0, 0.3333, 0.3657], ["H", 0.1667, 0.6667, 0.3423], ["H", 0.3333, 0.0, 0.3423], ["H", 0.1667, 0.1667, 0.3423], ["H", 0.3333, 0.5, 0.3423], ["H", 0.5, 0.8333, 0.3423], ["H", 0.5, 0.3333, 0.3423], ["H", 0.6667, 0.6667, 0.3423], ["H", 0.8333, 0.0, 0.3423], ["H", 0.6667, 0.1667, 0.3423], ["H", 0.8333, 0.5, 0.3423], ["H", 0.0, 0.8333, 0.3423], ["H", 0.0, 0.3333, 0.3423], ["Si", 0.9968, 0.5012, 0.9988], ["Si", 0.1645, 0.8394, 0.9978], ["Si", 0.0005, 0.0042, 0.9985], ["Si", 0.1627, 0.3366, 0.9979], ["Si", 0.3345, 0.675, 0.9989], ["Si", 0.3325, 0.1697, 0.0016], ["Si", 0.4992, 0.4982, 0.0004], ["Si", 0.6629, 0.8329, 0.0009], ["Si", 0.497, 0.9979, 0.0011], ["Si", 0.662, 0.3324, 0.9991], ["Si", 0.8312, 0.6687, 0.9987], ["Si", 0.8319, 0.1691, 0.9992], ["C", 0.1647, 0.6705, 0.0119], ["C", 0.3311, 0.0011, 0.014], ["C", 0.1651, 0.1713, 0.0134], ["C", 0.3317, 0.5035, 0.0116], ["C", 0.4986, 0.834, 0.0151], ["C", 0.4988, 0.3341, 0.0148], ["C", 0.6649, 0.6663, 0.0141], ["C", 0.8324, 0.0017, 0.0127], ["C", 0.6645, 0.1668, 0.0131], ["C", 0.8304, 0.5009, 0.0125], ["C", 0.9978, 0.8354, 0.0127], ["C", 0.9984, 0.3357, 0.0136], ["Si", 0.1662, 0.6675, 0.0542], ["Si", 0.3325, 0.9997, 0.0551], ["Si", 0.1659, 0.1677, 0.0548], ["Si", 0.3327, 0.5006, 0.0542], ["Si", 0.4996, 0.8331, 0.0556], ["Si", 0.5001, 0.3336, 0.0555], ["Si", 0.6666, 0.6664, 0.0551], ["Si", 0.8336, 0.0005, 0.0546], ["Si", 0.6665, 0.1669, 0.0547], ["Si", 0.8329, 0.5002, 0.0544], ["Si", 0.9997, 0.8336, 0.0544], ["Si", 0.9999, 0.3337, 0.0547], ["C", 0.1667, 0.5, 0.0688], ["C", 0.3333, 0.8333, 0.0688], ["C", 0.1667, 1.0, 0.0688], ["C", 0.3333, 0.3333, 0.0688], ["C", 0.5, 0.6667, 0.0688], ["C", 0.5, 0.1667, 0.0688], ["C", 0.6667, 0.5, 0.0688], ["C", 0.8333, 0.8333, 0.0688], ["C", 0.6667, 1.0, 0.0688], ["C", 0.8333, 0.3333, 0.0688], ["C", 0.0, 0.6667, 0.0688], ["C", 0.0, 0.1667, 0.0688], ["Si", 0.1667, 0.5, 0.1103], ["Si", 0.3333, 0.8333, 0.1103], ["Si", 0.1667, 1.0, 0.1103], ["Si", 0.3333, 0.3333, 0.1103], ["Si", 0.5, 0.6667, 0.1103], ["Si", 0.5, 0.1667, 0.1103], ["Si", 0.6667, 0.5, 0.1103], ["Si", 0.8333, 0.8333, 0.1103], ["Si", 0.6667, 1.0, 0.1103], ["Si", 0.8333, 0.3333, 0.1103], ["Si", 0.0, 0.6667, 0.1103], ["Si", 0.0, 0.1667, 0.1103], ["C", 0.1667, 0.6667, 0.1241], ["C", 0.3333, 0.0, 0.1241], ["C", 0.1667, 0.1667, 0.1241], ["C", 0.3333, 0.5, 0.1241], ["C", 0.5, 0.8333, 0.1241], ["C", 0.5, 0.3333, 0.1241], ["C", 0.6667, 0.6667, 0.1241], ["C", 0.8333, 0.0, 0.1241], ["C", 0.6667, 0.1667, 0.1241], ["C", 0.8333, 0.5, 0.1241], ["C", 0.0, 0.8333, 0.1241], ["C", 0.0, 0.3333, 0.1241], ["Si", 0.1667, 0.6667, 0.1654], ["Si", 0.3333, 0.0, 0.1654], ["Si", 0.1667, 0.1667, 0.1654], ["Si", 0.3333, 0.5, 0.1654], ["Si", 0.5, 0.8333, 0.1654], ["Si", 0.5, 0.3333, 0.1654], ["Si", 0.6667, 0.6667, 0.1654], ["Si", 0.8333, 0.0, 0.1654], ["Si", 0.6667, 0.1667, 0.1654], ["Si", 0.8333, 0.5, 0.1654], ["Si", 0.0, 0.8333, 0.1654], ["Si", 0.0, 0.3333, 0.1654], ["C", 1.0, 0.5, 0.1791], ["C", 0.1667, 0.8333, 0.1791], ["C", 0.0, 0.0, 0.1791], ["C", 0.1667, 0.3333, 0.1791], ["C", 0.3333, 0.6667, 0.1791], ["C", 0.3333, 0.1667, 0.1791], ["C", 0.5, 0.5, 0.1791], ["C", 0.6667, 0.8333, 0.1791], ["C", 0.5, 1.0, 0.1791], ["C", 0.6667, 0.3333, 0.1791], ["C", 0.8333, 0.6667, 0.1791], ["C", 0.8333, 0.1667, 0.1791], ["Si", 1.0, 0.5, 0.2205], ["Si", 0.1667, 0.8333, 0.2205], ["Si", 0.0, 0.0, 0.2205], ["Si", 0.1667, 0.3333, 0.2205], ["Si", 0.3333, 0.6667, 0.2205], ["Si", 0.3333, 0.1667, 0.2205], ["Si", 0.5, 0.5, 0.2205], ["Si", 0.6667, 0.8333, 0.2205], ["Si", 0.5, 1.0, 0.2205], ["Si", 0.6667, 0.3333, 0.2205], ["Si", 0.8333, 0.6667, 0.2205], ["Si", 0.8333, 0.1667, 0.2205], ["C", 0.1667, 0.6667, 0.2343], ["C", 0.3333, 0.0, 0.2343], ["C", 0.1667, 0.1667, 0.2343], ["C", 0.3333, 0.5, 0.2343], ["C", 0.5, 0.8333, 0.2343], ["C", 0.5, 0.3333, 0.2343], ["C", 0.6667, 0.6667, 0.2343], ["C", 0.8333, 0.0, 0.2343], ["C", 0.6667, 0.1667, 0.2343], ["C", 0.8333, 0.5, 0.2343], ["C", 0.0, 0.8333, 0.2343], ["C", 0.0, 0.3333, 0.2343], ["H", 0.1667, 0.6667, 0.2578], ["H", 0.3333, 0.0, 0.2578], ["H", 0.1667, 0.1667, 0.2578], ["H", 0.3333, 0.5, 0.2578], ["H", 0.5, 0.8333, 0.2578], ["H", 0.5, 0.3333, 0.2578], ["H", 0.6667, 0.6667, 0.2578], ["H", 0.8333, 0.0, 0.2578], ["H", 0.6667, 0.1667, 0.2578], ["H", 0.8333, 0.5, 0.2578], ["H", 0.0, 0.8333, 0.2578], ["H", 0.0, 0.3333, 0.2578], ["O", 0.3199, 0.399, 0.8552], ["O", 0.1689, 0.8631, 0.9622], ["Hf", 0.575, 0.5754, 0.6746], ["O", 0.3877, 0.0768, 0.9184], ["Hf", 0.3497, 0.0759, 0.7922], ["O", 0.7224, 0.8075, 0.907], ["O", 0.6417, 0.3226, 0.9638], ["O", 0.5577, 0.3004, 0.7855], ["O", 0.2695, 0.0992, 0.6899], ["O", 0.8355, 0.8767, 0.8029], ["Hf", 0.7289, 0.7784, 0.7675], ["Hf", 0.1796, 0.6639, 0.7107], ["O", 0.0296, 0.1056, 0.8189], ["O", 0.634, 0.3311, 0.903], ["Hf", 0.145, 0.2878, 0.8005], ["O", 0.1884, 0.5349, 0.6789], ["O", 0.5178, 0.3188, 0.7306], ["Hf", 0.4511, 0.3887, 0.7642], ["O", 0.5045, 0.5231, 0.6345], ["Hf", 0.7314, 0.2487, 0.884], ["O", 0.0192, 0.0165, 0.963], ["O", 0.2966, 0.4353, 0.7389], ["B", 0.5633, 0.2416, 0.7158], ["O", 0.4297, 0.9935, 0.7638], ["O", 0.5177, 0.2118, 0.6866], ["O", 0.3073, 0.1441, 0.6364], ["B", 0.2185, 0.5162, 0.6513], ["O", 0.8758, 0.3801, 0.7664], ["O", 0.0928, 0.4291, 0.8167], ["B", 0.4526, 0.9989, 0.9099], ["O", 0.7746, 0.594, 0.7834], ["B", 0.7358, 0.1857, 0.7004], ["Hf", 0.4956, 0.309, 0.9347], ["O", 0.738, 0.5543, 0.692], ["B", 0.408, 0.8439, 0.9501], ["O", 0.9892, 0.491, 0.9629], ["O", 0.382, 0.4298, 0.806], ["O", 0.0943, 0.5615, 0.8584], ["Hf", 0.6634, 0.6774, 0.9407], ["O", 0.121, 0.2728, 0.7028], ["Hf", 0.9853, 0.3378, 0.9387], ["O", 0.9982, 0.5027, 0.6349], ["Hf", 0.3211, 0.4238, 0.8983], ["O", 0.5663, 0.0536, 0.8905], ["O", 0.5066, 0.4889, 0.9644], ["Hf", 0.3355, 0.9782, 0.6615], ["O", 0.6904, 0.3002, 0.8393], ["O", 0.0223, 0.6839, 0.6891], ["O", 0.8189, 0.3146, 0.6883], ["B", 0.4155, 0.4124, 0.8345], ["O", 0.3342, 0.1761, 0.9658], ["O", 0.1573, 0.9069, 0.7976], ["O", 0.6401, 0.175, 0.7247], ["Hf", 0.7661, 0.414, 0.7971], ["B", 0.8991, 0.9814, 0.8246], ["B", 0.0607, 0.5242, 0.8296], ["O", 0.0197, 0.2636, 0.7669], ["O", 0.0446, 0.9818, 0.9023], ["B", 0.0616, 0.4938, 0.8854], ["O", 0.4838, 0.9721, 0.9656], ["O", 0.8256, 0.1465, 0.6366], ["O", 0.684, 0.3534, 0.6362], ["Hf", 0.1744, 0.0222, 0.9368], ["O", 0.5317, 0.6055, 0.7542], ["O", 0.1487, 0.343, 0.9616], ["Hf", 0.1573, 0.1815, 0.6678], ["O", 0.8197, 0.6719, 0.9627], ["Hf", 0.51, 0.9266, 0.7336], ["O", 0.4018, 0.8584, 0.9205], ["Hf", 0.8066, 0.9833, 0.663], ["O", 0.3896, 0.348, 0.6796], ["O", 0.8332, 0.6534, 0.6377], ["O", 0.2692, 0.2016, 0.7758], ["O", 0.3476, 0.7078, 0.9628], ["B", 0.418, 0.5989, 0.7321], ["O", 0.4292, 0.1431, 0.8326], ["O", 0.6737, 0.8389, 0.6346], ["O", 0.8357, 0.967, 0.8507], ["B", 0.5443, 0.2752, 0.8382], ["O", 0.8702, 0.1767, 0.9028], ["B", 0.1633, 0.3732, 0.7234], ["O", 0.8401, 0.1816, 0.9635], ["O", 0.4613, 0.6072, 0.7033], ["O", 0.7281, 0.7862, 0.686], ["O", 0.537, 0.4007, 0.8403], ["O", 0.2803, 0.2475, 0.9161], ["Hf", 0.9023, 0.7791, 0.7002], ["O", 0.0992, 0.699, 0.7479], ["O", 0.0738, 0.4367, 0.7314], ["O", 0.7097, 0.0489, 0.6944], ["Hf", 0.0071, 0.733, 0.7796], ["O", 0.5205, 0.5103, 0.9115], ["O", 0.1812, 0.8422, 0.6363], ["Hf", 0.872, 0.9893, 0.8931], ["O", 0.307, 0.6358, 0.6347], ["O", 0.666, 0.9063, 0.7517], ["B", 0.985, 0.3615, 0.7559], ["O", 0.1579, 0.4714, 0.9023], ["O", 0.1793, 0.3699, 0.6388], ["B", 0.3976, 0.2321, 0.6867], ["O", 0.6478, 0.8183, 0.9654], ["O", 0.0044, 0.0444, 0.6354], ["O", 0.9859, 0.99, 0.6864], ["O", 0.9005, 0.8018, 0.7444], ["O", 0.9823, 0.5765, 0.8132], ["O", 0.3479, 0.8706, 0.6983], ["Hf", 0.8455, 0.4844, 0.6627], ["O", 0.3688, 0.7019, 0.7377], ["O", 0.9273, 0.4359, 0.8972], ["O", 0.4918, 0.0037, 0.6359]]}, "structure_after_r2scan": {"lattice_angstrom": [[9.228, 5.328, 0.0], [-9.228, 5.328, 0.0], [0.0, 0.0, 45.672]], "sites_fractional": [["Si", 0.0005, 0.5003, 0.5994], ["Si", 0.1687, 0.8327, 0.6004], ["Si", 0.0024, 0.0069, 0.5995], ["Si", 0.1708, 0.3395, 0.6], ["Si", 0.331, 0.6617, 0.5991], ["Si", 0.3327, 0.1632, 0.6002], ["Si", 0.5018, 0.5023, 0.5992], ["Si", 0.6684, 0.8311, 0.5994], ["Si", 0.5019, 0.0001, 0.5998], ["Si", 0.6702, 0.3347, 0.6008], ["Si", 0.8325, 0.6634, 0.6023], ["Si", 0.8323, 0.1623, 0.6014], ["C", 0.1671, 0.6669, 0.586], ["C", 0.3344, 0.9991, 0.5861], ["C", 0.1703, 0.1716, 0.5868], ["C", 0.3346, 0.4996, 0.5852], ["C", 0.4997, 0.8312, 0.5872], ["C", 0.5005, 0.3319, 0.5876], ["C", 0.6698, 0.6663, 0.5861], ["C", 0.8336, 0.9992, 0.5857], ["C", 0.6684, 0.1669, 0.587], ["C", 0.8346, 0.5008, 0.5861], ["C", 0.0007, 0.8349, 0.5886], ["C", 0.0004, 0.3318, 0.5873], ["Si", 0.1666, 0.6669, 0.5448], ["Si", 0.3336, 0.9999, 0.5449], ["Si", 0.1675, 0.1682, 0.545], ["Si", 0.3332, 0.4996, 0.5444], ["Si", 0.4997, 0.8327, 0.5451], ["Si", 0.5001, 0.3327, 0.5454], ["Si", 0.6679, 0.6666, 0.545], ["Si", 0.8333, 0.9998, 0.5448], ["Si", 0.6672, 0.1669, 0.5453], ["Si", 0.8333, 0.5003, 0.5451], ["Si", 0.9994, 0.8331, 0.5457], ["Si", 0.9998, 0.3325, 0.5453], ["C", 0.1667, 0.5, 0.5312], ["C", 0.3333, 0.8333, 0.5312], ["C", 0.1667, 1.0, 0.5312], ["C", 0.3333, 0.3333, 0.5312], ["C", 0.5, 0.6667, 0.5312], ["C", 0.5, 0.1667, 0.5312], ["C", 0.6667, 0.5, 0.5312], ["C", 0.8333, 0.8333, 0.5312], ["C", 0.6667, 1.0, 0.5312], ["C", 0.8333, 0.3333, 0.5312], ["C", 0.0, 0.6667, 0.5312], ["C", 0.0, 0.1667, 0.5312], ["Si", 0.1667, 0.5, 0.4898], ["Si", 0.3333, 0.8333, 0.4898], ["Si", 0.1667, 1.0, 0.4898], ["Si", 0.3333, 0.3333, 0.4898], ["Si", 0.5, 0.6667, 0.4898], ["Si", 0.5, 0.1667, 0.4898], ["Si", 0.6667, 0.5, 0.4898], ["Si", 0.8333, 0.8333, 0.4898], ["Si", 0.6667, 1.0, 0.4898], ["Si", 0.8333, 0.3333, 0.4898], ["Si", 0.0, 0.6667, 0.4898], ["Si", 0.0, 0.1667, 0.4898], ["C", 0.1667, 0.6667, 0.476], ["C", 0.3333, 0.0, 0.476], ["C", 0.1667, 0.1667, 0.476], ["C", 0.3333, 0.5, 0.476], ["C", 0.5, 0.8333, 0.476], ["C", 0.5, 0.3333, 0.476], ["C", 0.6667, 0.6667, 0.476], ["C", 0.8333, 0.0, 0.476], ["C", 0.6667, 0.1667, 0.476], ["C", 0.8333, 0.5, 0.476], ["C", 0.0, 0.8333, 0.476], ["C", 0.0, 0.3333, 0.476], ["Si", 0.1667, 0.6667, 0.4346], ["Si", 0.3333, 0.0, 0.4346], ["Si", 0.1667, 0.1667, 0.4346], ["Si", 0.3333, 0.5, 0.4346], ["Si", 0.5, 0.8333, 0.4346], ["Si", 0.5, 0.3333, 0.4346], ["Si", 0.6667, 0.6667, 0.4346], ["Si", 0.8333, 0.0, 0.4346], ["Si", 0.6667, 0.1667, 0.4346], ["Si", 0.8333, 0.5, 0.4346], ["Si", 0.0, 0.8333, 0.4346], ["Si", 0.0, 0.3333, 0.4346], ["C", 1.0, 0.5, 0.421], ["C", 0.1667, 0.8333, 0.421], ["C", 0.0, 0.0, 0.421], ["C", 0.1667, 0.3333, 0.421], ["C", 0.3333, 0.6667, 0.421], ["C", 0.3333, 0.1667, 0.421], ["C", 0.5, 0.5, 0.421], ["C", 0.6667, 0.8333, 0.421], ["C", 0.5, 1.0, 0.421], ["C", 0.6667, 0.3333, 0.421], ["C", 0.8333, 0.6667, 0.421], ["C", 0.8333, 0.1667, 0.421], ["Si", 1.0, 0.5, 0.3795], ["Si", 0.1667, 0.8333, 0.3795], ["Si", 0.0, 0.0, 0.3795], ["Si", 0.1667, 0.3333, 0.3795], ["Si", 0.3333, 0.6667, 0.3795], ["Si", 0.3333, 0.1667, 0.3795], ["Si", 0.5, 0.5, 0.3795], ["Si", 0.6667, 0.8333, 0.3795], ["Si", 0.5, 1.0, 0.3795], ["Si", 0.6667, 0.3333, 0.3795], ["Si", 0.8333, 0.6667, 0.3795], ["Si", 0.8333, 0.1667, 0.3795], ["C", 0.1667, 0.6667, 0.3657], ["C", 0.3333, 0.0, 0.3657], ["C", 0.1667, 0.1667, 0.3657], ["C", 0.3333, 0.5, 0.3657], ["C", 0.5, 0.8333, 0.3657], ["C", 0.5, 0.3333, 0.3657], ["C", 0.6667, 0.6667, 0.3657], ["C", 0.8333, 0.0, 0.3657], ["C", 0.6667, 0.1667, 0.3657], ["C", 0.8333, 0.5, 0.3657], ["C", 0.0, 0.8333, 0.3657], ["C", 0.0, 0.3333, 0.3657], ["H", 0.1667, 0.6667, 0.3423], ["H", 0.3333, 0.0, 0.3423], ["H", 0.1667, 0.1667, 0.3423], ["H", 0.3333, 0.5, 0.3423], ["H", 0.5, 0.8333, 0.3423], ["H", 0.5, 0.3333, 0.3423], ["H", 0.6667, 0.6667, 0.3423], ["H", 0.8333, 0.0, 0.3423], ["H", 0.6667, 0.1667, 0.3423], ["H", 0.8333, 0.5, 0.3423], ["H", 0.0, 0.8333, 0.3423], ["H", 0.0, 0.3333, 0.3423], ["Si", 0.9974, 0.4986, 0.9991], ["Si", 0.1647, 0.8361, 0.9985], ["Si", 0.0011, 0.0017, 0.999], ["Si", 0.1635, 0.3339, 0.9987], ["Si", 0.3345, 0.6725, 0.9994], ["Si", 0.3328, 0.1672, 0.0018], ["Si", 0.4988, 0.496, 0.0005], ["Si", 0.663, 0.8305, 0.0009], ["Si", 0.4971, 0.9956, 0.0013], ["Si", 0.662, 0.3303, 0.9998], ["Si", 0.8314, 0.6667, 0.9991], ["Si", 0.8319, 0.1669, 0.9996], ["C", 0.1647, 0.6677, 0.0122], ["C", 0.3317, 0.9993, 0.0141], ["C", 0.1657, 0.1688, 0.0136], ["C", 0.3322, 0.5017, 0.0118], ["C", 0.4993, 0.8322, 0.0151], ["C", 0.4986, 0.3321, 0.0149], ["C", 0.6649, 0.6645, 0.0141], ["C", 0.8324, 0.9995, 0.0126], ["C", 0.6645, 0.1647, 0.0132], ["C", 0.8311, 0.4991, 0.0125], ["C", 0.998, 0.8332, 0.0129], ["C", 0.9986, 0.3334, 0.0138], ["Si", 0.1661, 0.6669, 0.0544], ["Si", 0.3327, 0.9995, 0.0552], ["Si", 0.1661, 0.1672, 0.0549], ["Si", 0.3329, 0.5004, 0.0544], ["Si", 0.4998, 0.8328, 0.0556], ["Si", 0.4999, 0.3332, 0.0556], ["Si", 0.6664, 0.666, 0.0551], ["Si", 0.8334, 0.9999, 0.0546], ["Si", 0.6664, 0.1663, 0.0549], ["Si", 0.8329, 0.4999, 0.0545], ["Si", 0.9996, 0.8332, 0.0545], ["Si", 0.9999, 0.3333, 0.0549], ["C", 0.1667, 0.5, 0.0688], ["C", 0.3333, 0.8333, 0.0688], ["C", 0.1667, 1.0, 0.0688], ["C", 0.3333, 0.3333, 0.0688], ["C", 0.5, 0.6667, 0.0688], ["C", 0.5, 0.1667, 0.0688], ["C", 0.6667, 0.5, 0.0688], ["C", 0.8333, 0.8333, 0.0688], ["C", 0.6667, 1.0, 0.0688], ["C", 0.8333, 0.3333, 0.0688], ["C", 0.0, 0.6667, 0.0688], ["C", 0.0, 0.1667, 0.0688], ["Si", 0.1667, 0.5, 0.1103], ["Si", 0.3333, 0.8333, 0.1103], ["Si", 0.1667, 1.0, 0.1103], ["Si", 0.3333, 0.3333, 0.1103], ["Si", 0.5, 0.6667, 0.1103], ["Si", 0.5, 0.1667, 0.1103], ["Si", 0.6667, 0.5, 0.1103], ["Si", 0.8333, 0.8333, 0.1103], ["Si", 0.6667, 1.0, 0.1103], ["Si", 0.8333, 0.3333, 0.1103], ["Si", 0.0, 0.6667, 0.1103], ["Si", 0.0, 0.1667, 0.1103], ["C", 0.1667, 0.6667, 0.1241], ["C", 0.3333, 0.0, 0.1241], ["C", 0.1667, 0.1667, 0.1241], ["C", 0.3333, 0.5, 0.1241], ["C", 0.5, 0.8333, 0.1241], ["C", 0.5, 0.3333, 0.1241], ["C", 0.6667, 0.6667, 0.1241], ["C", 0.8333, 0.0, 0.1241], ["C", 0.6667, 0.1667, 0.1241], ["C", 0.8333, 0.5, 0.1241], ["C", 0.0, 0.8333, 0.1241], ["C", 0.0, 0.3333, 0.1241], ["Si", 0.1667, 0.6667, 0.1654], ["Si", 0.3333, 0.0, 0.1654], ["Si", 0.1667, 0.1667, 0.1654], ["Si", 0.3333, 0.5, 0.1654], ["Si", 0.5, 0.8333, 0.1654], ["Si", 0.5, 0.3333, 0.1654], ["Si", 0.6667, 0.6667, 0.1654], ["Si", 0.8333, 0.0, 0.1654], ["Si", 0.6667, 0.1667, 0.1654], ["Si", 0.8333, 0.5, 0.1654], ["Si", 0.0, 0.8333, 0.1654], ["Si", 0.0, 0.3333, 0.1654], ["C", 1.0, 0.5, 0.1791], ["C", 0.1667, 0.8333, 0.1791], ["C", 0.0, 0.0, 0.1791], ["C", 0.1667, 0.3333, 0.1791], ["C", 0.3333, 0.6667, 0.1791], ["C", 0.3333, 0.1667, 0.1791], ["C", 0.5, 0.5, 0.1791], ["C", 0.6667, 0.8333, 0.1791], ["C", 0.5, 1.0, 0.1791], ["C", 0.6667, 0.3333, 0.1791], ["C", 0.8333, 0.6667, 0.1791], ["C", 0.8333, 0.1667, 0.1791], ["Si", 1.0, 0.5, 0.2205], ["Si", 0.1667, 0.8333, 0.2205], ["Si", 0.0, 0.0, 0.2205], ["Si", 0.1667, 0.3333, 0.2205], ["Si", 0.3333, 0.6667, 0.2205], ["Si", 0.3333, 0.1667, 0.2205], ["Si", 0.5, 0.5, 0.2205], ["Si", 0.6667, 0.8333, 0.2205], ["Si", 0.5, 1.0, 0.2205], ["Si", 0.6667, 0.3333, 0.2205], ["Si", 0.8333, 0.6667, 0.2205], ["Si", 0.8333, 0.1667, 0.2205], ["C", 0.1667, 0.6667, 0.2343], ["C", 0.3333, 0.0, 0.2343], ["C", 0.1667, 0.1667, 0.2343], ["C", 0.3333, 0.5, 0.2343], ["C", 0.5, 0.8333, 0.2343], ["C", 0.5, 0.3333, 0.2343], ["C", 0.6667, 0.6667, 0.2343], ["C", 0.8333, 0.0, 0.2343], ["C", 0.6667, 0.1667, 0.2343], ["C", 0.8333, 0.5, 0.2343], ["C", 0.0, 0.8333, 0.2343], ["C", 0.0, 0.3333, 0.2343], ["H", 0.1667, 0.6667, 0.2578], ["H", 0.3333, 0.0, 0.2578], ["H", 0.1667, 0.1667, 0.2578], ["H", 0.3333, 0.5, 0.2578], ["H", 0.5, 0.8333, 0.2578], ["H", 0.5, 0.3333, 0.2578], ["H", 0.6667, 0.6667, 0.2578], ["H", 0.8333, 0.0, 0.2578], ["H", 0.6667, 0.1667, 0.2578], ["H", 0.8333, 0.5, 0.2578], ["H", 0.0, 0.8333, 0.2578], ["H", 0.0, 0.3333, 0.2578], ["O", 0.3206, 0.3614, 0.8524], ["O", 0.1699, 0.857, 0.9627], ["Hf", 0.5985, 0.5769, 0.6719], ["O", 0.3921, 0.0716, 0.9185], ["Hf", 0.3721, 0.0666, 0.7909], ["O", 0.7212, 0.7939, 0.9062], ["O", 0.6416, 0.3191, 0.9644], ["O", 0.5805, 0.2932, 0.7857], ["O", 0.2885, 0.0969, 0.6902], ["O", 0.8631, 0.8663, 0.8022], ["Hf", 0.7519, 0.7721, 0.7668], ["Hf", 0.1972, 0.6555, 0.7105], ["O", 0.0492, 0.0953, 0.8199], ["O", 0.6458, 0.3207, 0.9045], ["Hf", 0.1699, 0.2811, 0.8031], ["O", 0.2038, 0.5242, 0.6794], ["O", 0.5276, 0.3007, 0.7312], ["Hf", 0.4733, 0.3832, 0.7643], ["O", 0.5009, 0.5171, 0.6341], ["Hf", 0.7389, 0.2373, 0.8844], ["O", 0.0214, 0.0119, 0.9633], ["O", 0.3214, 0.4292, 0.7386], ["B", 0.5789, 0.2304, 0.7159], ["O", 0.4522, 0.9837, 0.7624], ["O", 0.5357, 0.2031, 0.6869], ["O", 0.3107, 0.1378, 0.6364], ["B", 0.2293, 0.509, 0.6511], ["O", 0.8985, 0.3668, 0.7667], ["O", 0.1111, 0.4191, 0.8188], ["B", 0.455, 0.9921, 0.9097], ["O", 0.7952, 0.5835, 0.783], ["B", 0.7529, 0.1786, 0.7007], ["Hf", 0.4988, 0.2995, 0.9349], ["O", 0.7537, 0.5489, 0.6922], ["B", 0.409, 0.8395, 0.9506], ["O", 0.993, 0.4856, 0.9631], ["O", 0.4118, 0.4324, 0.8058], ["O", 0.1007, 0.5538, 0.8589], ["Hf", 0.6621, 0.6695, 0.9412], ["O", 0.1426, 0.264, 0.7033], ["Hf", 0.9897, 0.3317, 0.9397], ["O", 0.0032, 0.5015, 0.635], ["Hf", 0.3252, 0.4055, 0.8958], ["O", 0.5675, 0.0451, 0.8899], ["O", 0.507, 0.4852, 0.9643], ["Hf", 0.3401, 0.9673, 0.6616], ["O", 0.7097, 0.2903, 0.8389], ["O", 0.0398, 0.6765, 0.6898], ["O", 0.8375, 0.3065, 0.6883], ["B", 0.432, 0.3959, 0.8336], ["O", 0.3346, 0.1709, 0.9657], ["O", 0.1813, 0.898, 0.7968], ["O", 0.6612, 0.1708, 0.725], ["Hf", 0.7889, 0.4048, 0.7967], ["B", 0.9182, 0.9699, 0.8244], ["B", 0.0768, 0.5159, 0.8301], ["O", 0.0496, 0.2595, 0.7689], ["O", 0.0436, 0.968, 0.9028], ["B", 0.0707, 0.4827, 0.8855], ["O", 0.4841, 0.9684, 0.9657], ["O", 0.8263, 0.1394, 0.6368], ["O", 0.6867, 0.347, 0.6365], ["Hf", 0.1739, 0.0136, 0.9377], ["O", 0.5554, 0.6001, 0.7541], ["O", 0.1504, 0.337, 0.9625], ["Hf", 0.174, 0.1756, 0.6671], ["O", 0.8196, 0.6693, 0.963], ["Hf", 0.5324, 0.9177, 0.7321], ["O", 0.404, 0.8528, 0.9207], ["Hf", 0.8201, 0.9787, 0.662], ["O", 0.4148, 0.3454, 0.6789], ["O", 0.8244, 0.6445, 0.6385], ["O", 0.2932, 0.1971, 0.7773], ["O", 0.3472, 0.7042, 0.9634], ["B", 0.4424, 0.592, 0.7314], ["O", 0.4505, 0.1289, 0.8312], ["O", 0.6784, 0.8315, 0.6352], ["O", 0.8463, 0.9524, 0.8495], ["B", 0.5633, 0.2622, 0.837], ["O", 0.8731, 0.1619, 0.9028], ["B", 0.1875, 0.3658, 0.7236], ["O", 0.8408, 0.1789, 0.9638], ["O", 0.4879, 0.6003, 0.7029], ["O", 0.7481, 0.785, 0.6858], ["O", 0.5514, 0.3844, 0.8407], ["O", 0.278, 0.2348, 0.9155], ["Hf", 0.9209, 0.7742, 0.6991], ["O", 0.1214, 0.6882, 0.7487], ["O", 0.0971, 0.4268, 0.7322], ["O", 0.7253, 0.0406, 0.6952], ["Hf", 0.0269, 0.7262, 0.7792], ["O", 0.5201, 0.4942, 0.9107], ["O", 0.1827, 0.8372, 0.6366], ["Hf", 0.8729, 0.9747, 0.8926], ["O", 0.3093, 0.6318, 0.6347], ["O", 0.6864, 0.8987, 0.7519], ["B", 0.0108, 0.352, 0.7568], ["O", 0.1694, 0.4599, 0.9011], ["O", 0.186, 0.3645, 0.6385], ["B", 0.4185, 0.2285, 0.6866], ["O", 0.6484, 0.8124, 0.9652], ["O", 0.0098, 0.0424, 0.6353], ["O", 0.0063, 0.9845, 0.6858], ["O", 0.921, 0.7933, 0.7433], ["O", 0.0045, 0.5695, 0.8123], ["O", 0.3625, 0.862, 0.6979], ["Hf", 0.8494, 0.47, 0.6627], ["O", 0.3923, 0.6945, 0.7367], ["O", 0.938, 0.4255, 0.8979], ["O", 0.4956, 0.9996, 0.6359]]}, "definitions": "The barrier for holes is the channel's valence edge less the insulator's, and that for electrons is the insulator's conduction edge less the channel's. By our own rule, the glass's valence edge passes over one filled level for every 20 anions, which in oxides usually puts it 0.2 to 0.7 eV under the highest, and with nitrogen can put it further. Its conduction edge passes over up to as many empty levels that are spread over fewer than ten atoms.", "run_times": ["r²SCAN and HSE06 on the channel's crystal (8 atoms): 8 s on 16 vCPUs (Intel Xeon).", "melt, quench and vibrations of the glass with PET-MAD, 6 runs (112 atoms): 1,293 to 2,456 s each on 4 vCPUs (AMD EPYC, Intel Xeon).", "r²SCAN relaxation of the glass in the DFT code, 6 runs (112 atoms): 254 to 1,064 s each on 16 vCPUs (AMD EPYC, Intel Xeon).", "levels of the glass in the DFT code, once with HSE06 and twice with dielectric-dependent PBE0, 6 runs (112 atoms): 406 to 943 s each on 16 vCPUs (AMD EPYC, Intel Xeon).", "melt and quench of the insulator on the channel with PET-MAD, 10 runs (278 atoms): 622 to 1,452 s each on 16 vCPUs (AMD EPYC, Intel Xeon).", "r²SCAN relaxation of the stack in the DFT code, 10 runs (374 atoms): 178 to 720 s each on 16 vCPUs (AMD EPYC, Intel Xeon)."]}